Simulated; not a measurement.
{"formula": "YSeI", "space_group": "Pmmn", "property": "effective masses", "method": {"name": "r²SCAN+rVV10 without spin–orbit coupling or phonons, as the bare bands' conductivity masses, averaged over each edge's carriers at 300 K", "program": "The DFT code and BoltzTraP2 26.3.1", "known_error": "In our tests against HSE06 with spin–orbit coupling, r²SCAN's mean masses were 8% off for the electrons of 12 semiconductors and 13% off for the holes of nine, which were mostly too light."}, "notes": ["The layers lie in the ab plane.", "A carrier's mass is the harmonic mean over directions.", "The distance to the next band is the least at one k-point, among the states within 0.1 eV of the edge.", "Spin–orbit coupling on its heavy atoms can change the masses markedly.", "Coordinates of k are in the reciprocal axes of the conventional cell.", "The remaining notes are on the crystal's structure and ground state.", "The gap in r²SCAN+rVV10 is typically 20 to 30% too narrow, by our tests.", "With spin–orbit coupling a gap in r²SCAN+rVV10 is usually too narrow, so it needn't be nearer the real one than the gap without."], "caution": "Some of these results are doubtful; see the notes after them.", "structure": {"origin_choice": 2, "cell": {"a": 4.224, "b": 5.634, "c": 8.855}, "sites": [["Y", "2a", 0.25, 0.25, 0.1267], ["Se", "2b", 0.25, 0.75, 0.0911], ["I", "2b", 0.25, 0.75, 0.628]], "relaxed_in": "r²SCAN+rVV10", "starting_structure": "a calculated one, made by putting other elements into a structure from the Materials Project or the Crystallography Open Database and relaxing it with the learned potential PET-OMat"}, "values": {"electron_mass_mₑ": 1.0, "electron_masses_by_direction_mₑ": {"along a": 0.62, "along b": 1.4, "along c": 1.6}, "electron_mass_within_layers_mₑ": 0.87, "electron_density_of_states_mass_mₑ": 1.7, "effective_density_of_conduction_states_at_300_K_per_cm3": 5.4e+19, "conduction_bottom_at": "Γ", "distance_to_the_next_conduction_band_eV": 0.0, "hole_mass_mₑ": 0.9, "hole_masses_by_direction_mₑ": {"along b": 0.76, "along c": 0.93, "along a": 1.0}, "hole_mass_within_layers_mₑ": 0.88, "hole_density_of_states_mass_mₑ": 1.6, "effective_density_of_valence_states_at_300_K_per_cm3": 4.9e+19, "valence_top_at": "near k = (0, 0.33, 0.5)", "distance_to_the_next_valence_band_eV": 0.01}, "ground_state": {"method": "r²SCAN+rVV10", "program": "dft", "energy_above_hull_meV_per_atom": 0, "magnetic_order": "none"}, "notes_on_the_results": {"notes": ["HSE06 puts the valence top at Γ, so the holes' masses may differ from these.", "With spin–orbit coupling the valence top is at Γ, so the holes' masses may differ from these."]}, "run_times": {"this_property": ["r²SCAN+rVV10 single point with band energies, 2 runs (6 atoms, 48 k-points): 7 s (bands at 1 k-point) and 10 s (bands at 60 k-points) on 4 vCPUs.", "r²SCAN+rVV10 single point with band energies, 5 runs (6 atoms, 48 k-points): from 6 s (bands at 244 k-points) to 13 s (bands at 320 k-points) on 16 vCPUs (AMD EPYC), summing to 49 s.", "BoltzTraP2, band interpolation and Boltzmann transport (6 atoms, 5 bands, 759 irreducible k-points): 21 s on 4 vCPUs (Intel Xeon).", "Together these used 16 vCPU-minutes."]}}